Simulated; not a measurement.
{"formula": "LaPdPt", "space_group": "Imma", "property": "optical response and colour of a metal", "method": {"name": "r²SCAN", "program": "dft", "known_error": "In our tests on 21 metals, its reflectance near 633 nm missed the measured one by 4 percentage points in the median, but by 19 to 28 in copper, TiN and AuAl₂, and in an earlier test by 38 in VN."}, "notes": ["The spectrum is that of independent particles, without local fields or spin–orbit coupling. The free electrons' damping isn't calculated, but taken as 0.1 eV. The transitions between bands are smeared by 0.1 eV, and their lifetimes, which would smooth peaks and dips, are left out.", "A reflectance is a flat surface's at normal incidence, and the colour is that of its mirror reflection in daylight. They and ε are means over polarisations. The film is free-standing and has that mean ε, and the sunlight is AM1.5G. The sphere is far smaller than the wavelength, and a value for a range is a mean over photon energy. The dip is the lowest clear local minimum from 390 to 750 nm, and its place is only rough.", "r²SCAN misplaces the f levels of La, so the transitions from or to them are unreliable.", "The lowest plasmon is taken as the first energy at which ε₁ rises through zero with an ε₂ under 2, or under 5 if that zero is sharp. The strongest peak of energy loss can lie far higher. Over 8 eV ε₁ often grazes zero, so the plasmon can be many eV wide, and another zero could have counted. Its energy hasn't been tested against measurement."], "structure": {"cell": {"a": 5.5, "b": 5.549, "c": 7.845}, "sites": [["La", "4e", 0, 0.25, 0.6263], ["Pd", "4c", 0.25, 0.25, 0.25], ["Pt", "4a", 0, 0, 0]], "relaxed_in": "r²SCAN", "starting_structure": "a calculated one from the Alexandria database"}, "values": {"unscreened_plasma_energy_of_free_electrons_eV": 3.33, "polarisation_of_plasmon_and_onset": "none, as they are those of the mean ε", "lowest_plasmon_eV": 10.3, "interband_onset_eV": null, "reflectance_percent": {"450 nm": 51, "550 nm": 50, "633 nm": 57, "650 nm": 57}, "permittivity_at_633_nm": {"ε1": -1.2, "ε2": 23}, "dip_in_reflectance": {"wavelength_nm": 540, "reflectance_percent": 50}, "interband_ε2": {"0.5 eV": 48, "0.75 eV": 52, "1 eV": 51, "1.25 eV": 34, "1.5 eV": 26, "2 eV": 22, "3 eV": 18, "5 eV": 8.8}, "plasmonic_quality_−ε1/ε2_at_633_nm": 0.05, "colour_CIELAB": {"L*": 77, "a*": 4, "b*": 0, "C*": 4}, "sunlight_absorbed_by_an_opaque_piece_percent": 42, "daylight_through_a_10_nm_film_percent": 23, "width_of_hyperbolic_range_eV": 0.0, "absorption_of_a_small_sphere_in_water_um2_per_um3": {"400 to 700 nm": 13, "700 to 1350 nm": 4.7}, "mean_interband_ε2_from_800_to_2500_nm": 43}, "ground_state": {"method": "r²SCAN", "program": "dft", "energy_above_hull_meV_per_atom": 47, "magnetic_order": "none"}, "notes_on_the_results": {"notes": ["The free electrons' plasma energy is 3.33 eV (3.4 along a, 3.3 along b and 3.3 along c). The mean ε₁ first rises through zero at 0.45 eV, but with an ε₂ of 57 that is too damped to count as a plasmon. The lowest zero that is sharp, or has little loss, is the plasmon at 10.30 eV.", "The mean ε₂ of the transitions between bands is already over 1 at 0.3 eV, the lowest energy that is looked at, so no onset is given. A clear window, in which it stays under 1 just above the plasmon, is looked for only where the plasmon lies under 5 eV.", "The absorption of a small sphere of it in water has no strong, clear peak between 0.5 and 5 eV, but rises to 61 μm² per μm³ by 5 eV. The sphere's plasmon needs ε₁ near −3.5 and a small ε₂.", "From 1.30 eV to 1.66 eV, ε₁ is negative for one polarisation and positive for another, and that is the widest of several such stretches. But to count as hyperbolic it has to be larger in size than ε₂ in both, and no such range is 0.05 eV wide. Within that stretch it comes nearest at 1.57 eV, where ε is −2.0 + 23i along a, 2.9 + 27i along b and −2.6 + 24i along c."]}, "run_times": {"this_property": ["r²SCAN single point with independent-particle optics (6 atoms, 8×8×8 k-mesh, 128 bands, k·p interpolation between the k-points): 90 s on 4 vCPUs (AMD EPYC)."]}}